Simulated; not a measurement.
{"formula": "K4Mn3SnCl12", "space_group": "Im-3m", "property": "relaxed structure and formation energy", "method": {"name": "r²SCAN+U+rVV10 (U = 1.7 eV on Mn)", "program": "dft", "known_error": "On oxides and halides with a U in our tests, it missed measured formation enthalpies by 0.03 eV per atom and volumes by 2% on average. Its competing phases and elements may have used any of our builds. Put on one zero, their energies agreed within 0.13 meV per atom in nine of ten, but about one magnetic run in fifty ended in another state."}, "notes": ["A learned potential took the relaxation's first steps, and DFT finished it. No distortion of lower symmetry was looked for, except any that an order of spins or orbitals brings, so the crystal may be unstable against one.", "The values with spin–orbit coupling rest on a further run, with no atom moved and the spins started along c. All the others leave it out.", "The hull is built from a list of measured and predicted phases of these elements, in the same method. Most of those were relaxed by a learned potential and then loosely by DFT, which in a few left the potential's cell as it was.", "The energies of the metals with a U, and of O₂, F₂ and Cl₂, each have a shift that is fitted to measured formation enthalpies.", "A label such as Cl1 counts that element's sites, in the structure's order.", "The formation energy is relative to bcc K, Mn's fitted energy, grey Sn and Cl₂'s fitted energy.", "Our list of phases has no other structure of this formula, so none was compared.", "In our tests on five chlorides and bromides, the gap in r²SCAN with a U was up to 1.5 eV too narrow.", "With spin–orbit coupling a gap in r²SCAN+U+rVV10 is usually too narrow, so it needn't be nearer the real one than the gap without.", "r²SCAN+U+rVV10 can choose the wrong magnetic order, or give one to a crystal that really has none."], "caution": "Some of these results are doubtful; see the notes after them.", "values": {"formation_energy_eV_per_atom": -1.778, "energy_above_hull_meV_per_atom": 63, "band_gap_eV": 3.07, "density_g_per_cm3": 2.67, "volume_Å3_per_atom": 26.92, "magnetic_order": "antiferromagnetic", "kind_of_order_is_decided_in_this_method": true, "net_moment_μB_per_formula_unit": 0.0, "formation_energy_with_spin_orbit_eV_per_atom": -1.776, "band_gap_with_spin_orbit_eV": 2.93, "dimensions_of_bonding": 3, "is_polar": false, "nearest_neighbours_Å": {"Mn–Cl": 2.42, "Sn–Cl": 2.7, "K–Cl": 3.62}, "neighbours": {"K": "12 Cl (6 at 3.62 and 6 at 3.63 Å) [KCl₁₂ cuboctahedron]", "Mn": "6 Cl (2 at 2.42 and 4 at 2.56 Å) [MnCl₆ octahedron]", "Sn": "6 Cl at 2.70 Å [SnCl₆ octahedron]", "Cl1": "2 Mn at 2.56 Å (180° apart) and 4 K at 3.62 Å", "Cl2": "1 Mn at 2.42 Å, 1 Sn at 2.70 Å (Mn–Cl–Sn 180°) and 4 K at 3.63 Å"}, "lowest_mixture_of_other_formulas": [{"formula": "KMnCl3", "space_group": "Pnma", "share_of_atoms": 0.708, "formation_energy_eV_per_atom": -1.919, "structure_is_from": "the Materials Project"}, {"formula": "KSn2Cl5", "space_group": "I4/mcm", "share_of_atoms": 0.2, "formation_energy_eV_per_atom": -1.444, "structure_is_from": "the Materials Project"}, {"formula": "K4MnCl6", "space_group": "R-3c", "share_of_atoms": 0.092, "formation_energy_eV_per_atom": -2.097, "structure_is_by_analogy": true}], "energy_above_that_mixture_meV_per_atom": 63}, "structure": {"cell": {"a": 10.25}, "sites": [["K", "8c", 0.25, 0.25, 0.25], ["Mn", "6b", 0, 0.5, 0.5], ["Sn", "2a", 0, 0, 0], ["Cl", "12d", 0.25, 0, 0.5], ["Cl", "12e", 0.2635, 0, 0]], "relaxed_in": "r²SCAN+U+rVV10 (U = 1.7 eV on Mn)", "before_relaxation": {"source": "a calculated one from the Alexandria database", "space_group": "Im-3m", "cell": {"a": 10.377}, "sites": [["K", "8c", 0.25, 0.25, 0.25], ["Mn", "6b", 0, 0.5, 0.5], ["Sn", "2a", 0, 0, 0], ["Cl", "12d", 0.25, 0, 0.5], ["Cl", "12e", 0.265, 0, 0]]}}, "notes_on_the_results": {"notes": ["Through its 6 Cl, Mn shares corners with 4 Mn (Mn–Cl–Mn 180°) and 2 Sn. Through its 6 Cl, Sn shares corners with 6 Mn. That count leaves out K.", "Occupations of the d shells' natural orbitals, out of 1 for each spin, with U = 1.7 eV on Mn: Mn, majority 1.00 × 3, 0.99 × 2 and minority 0.11, 0.09, 0.03 × 3.", "Whether the band gap is direct is left open, since the calculated cell, of 40 atoms, is nearly 8 copies of a smaller one, whose bands it folds together.", "Its band edges weren't searched for again with spin–orbit coupling, so its gap with that may be too wide."]}, "run_times": {"relaxation_and_ground_state": ["The learned potential PET-OMat, first guess at the structure, which DFT may not use (20 atoms): 12 s on 4 vCPUs (AMD EPYC).", "r²SCAN+U+rVV10 single point, 4 runs (20 atoms, spin-polarised): from 10 s (3×3×3 k-mesh, light settings) to 24 s (32 k-points, light settings) on 4 vCPUs (Intel Xeon), summing to 70 s.", "r²SCAN+U+rVV10 single point, 2 runs (40 atoms, 16 k-points, spin-polarised, light settings): 14 to 15 s each on 16 vCPUs (Intel Xeon).", "r²SCAN+U+rVV10 relaxation, 4 runs (spin-polarised): from 15 s (20 atoms, 3×3×3 k-mesh, 5 steps) to 36 s (40 atoms, 54 k-points, 4 steps) on 16 vCPUs (Intel Xeon), summing to 84 s.", "r²SCAN+U+rVV10 single point with band energies, 3 runs (40 atoms, spin-polarised): from 20 s (54 k-points, bands at 13 k-points) to 59 s (54 k-points, bands at 16 k-points) on 16 vCPUs, summing to 1.9 min.", "r²SCAN+U+rVV10+SOC single point with band energies (40 atoms, 2×2×2 k-mesh, bands at 9 k-points): 2.1 min on 16 vCPUs (Intel Xeon).", "Together these used 1.7 vCPU-hours."]}}